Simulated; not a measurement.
{"formula": "CaMgAsBr", "space_group": "R-3m", "property": "relaxed structure and formation energy", "method": {"name": "r²SCAN+rVV10", "program": "dft", "known_error": "On layered crystals in our tests, it missed measured formation enthalpies by 0.08 eV per atom and volumes by 1.9% on average. Its competing phases and elements may have used any of our builds. Put on one zero, their energies agreed within 0.13 meV per atom in nine of ten, but about one magnetic run in fifty ended in another state."}, "notes": ["The hull is built from a list of measured and predicted phases of these elements, in the same method. Most of those were relaxed by a learned potential and then loosely by DFT, which in a few left the potential's cell as it was.", "Our list of phases has no other structure of this formula, so none was compared.", "The gap in r²SCAN+rVV10 is typically 20 to 30% too narrow, by our tests."], "structure": {"cell": {"a": 4.313, "c": 39.591}, "sites": [["Ca", "6c", 0, 0, 0.0902], ["Mg", "6c", 0, 0, 0.3094], ["As", "6c", 0, 0, 0.3782], ["Br", "6c", 0, 0, 0.2053]], "relaxed_in": "r²SCAN+rVV10", "before_relaxation": {"source": "a calculated one from the Alexandria database", "space_group": "R-3m", "cell": {"a": 4.361, "c": 41.871}, "sites": [["Ca", "6c", 0, 0, 0.0861], ["Mg", "6c", 0, 0, 0.3106], ["As", "6c", 0, 0, 0.3763], ["Br", "6c", 0, 0, 0.2112]]}}, "values": {"formation_energy_eV_per_atom": -1.567, "energy_above_hull_meV_per_atom": 5, "cohesive_energy_eV_per_atom": 3.71, "band_gap_eV": 2.29, "gap_is_direct": false, "least_direct_gap_eV": 2.96, "density_g_per_cm3": 3.42, "volume_Å3_per_atom": 26.57, "magnetic_order": "none", "dimensions_of_bonding": 2, "is_polar": false, "nearest_neighbours_Å": {"Mg–As": 2.62, "Ca–Br": 2.91}, "neighbours": {"Ca": "3 Br at 2.91 Å and 3 As at 3.07 Å [CaBr₃As₃ octahedron, angles 87 to 96°]", "Mg": "4 As (3 at 2.62 and 1 at 2.72 Å) [MgAs₄ tetrahedron]", "As": "4 Mg (3 at 2.62 and 1 at 2.72 Å) and 3 Ca at 3.07 Å", "Br": "3 Ca at 2.91 Å"}, "shortest_distances_of_other_pairs_Å": {"Mg–Mg": 3.13, "Ca–Mg": 3.62}, "lowest_mixture_of_other_formulas": [{"formula": "CaMg2As2", "space_group": "P-3m1", "share_of_atoms": 0.625, "formation_energy_eV_per_atom": -1.136, "structure_is_from": "the Materials Project"}, {"formula": "CaBr2", "space_group": "R-3m", "share_of_atoms": 0.375, "formation_energy_eV_per_atom": -2.298, "structure_is_from": "Alexandria"}], "energy_above_that_mixture_meV_per_atom": 5}, "notes_on_the_results": {"notes": ["DFT reaches this structure both by itself and after a learned potential has taken the relaxation's first steps. No distortion of lower symmetry was looked for, except any that an order of spins or orbitals brings, so the crystal may be unstable against one.", "Through its 3 As and 3 Br, Ca shares edges with 6 Ca and 3 Mg, and corners with 6 Mg. Through its 4 As, Mg shares edges with 3 Ca and 3 Mg, and corners with 6 Ca and 6 Mg (Mg–As–Mg 110°).", "The strongest bonds, judged by their lengths, form layers, and the shortest contact between those is Br–Br at 3.94 Å.", "The formation energy is relative to fcc Ca, hcp Mg, grey As and solid Br₂.", "The CaBr₂ in the mixture lies 7 meV per atom below a measured form, which is in space group Pnnm (COD 4031227).", "No moments survive from a start with parallel spins.", "The band gap is indirect, from Γ to the zone-boundary point k = (0, 0.5, 1). The least direct gap lies at the zone-boundary point k = (0, 0.5, 1). Here k is in the reciprocal axes of the conventional cell."]}, "run_times": {"relaxation_and_ground_state": ["The learned potential PET-MAD, first guess at the structure, which DFT may not use (8 atoms): 11 s on 4 vCPUs (AMD EPYC).", "r²SCAN+rVV10 single point, 2 runs (8 atoms, 49 k-points, spin-polarised): 9 to 16 s each on 4 vCPUs (Intel Xeon).", "r²SCAN+rVV10 relaxation, 3 runs (8 atoms, 49 k-points): from 11 s (3 steps) to 20 s (6 steps) on 4 vCPUs (Intel Xeon), summing to 45 s.", "r²SCAN+rVV10 relaxation (8 atoms, 196 k-points, 2 steps): 6 s on 16 vCPUs (Intel Xeon).", "r²SCAN+rVV10 single point with band energies, 2 runs (8 atoms, 64 k-points): 7 s (bands at 20 k-points) and 15 s (bands at 48 k-points) on 4 vCPUs (Intel Xeon).", "Together these used 8.5 vCPU-minutes."]}}